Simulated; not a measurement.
{"formula": "Y2Sn5", "space_group": "Pmmn", "property": "relaxed structure and formation energy", "method": {"name": "r²SCAN", "program": "dft", "known_error": "On alloys and other crystals with few anions or none in our tests, it missed measured formation enthalpies by 0.05 eV per atom and volumes by 1.5% on average."}, "notes": ["A learned potential took the relaxation's first steps, and DFT finished it. No distortion of lower symmetry was looked for, except any that an order of spins or orbitals brings, so the crystal may be unstable against one.", "The values with spin–orbit coupling rest on a further run, with no atom moved. All the others leave it out.", "The hull is built from a list of measured and predicted phases of these elements, in the same method. Most of those were relaxed by a learned potential and then loosely by DFT, which in a few left the potential's cell as it was.", "In our tests the cohesive energies of 22 transition metals missed by 0.4 eV per atom on average, and a compound carries its elements' errors in proportion.", "The states at the Fermi level are averaged over about 0.1 eV.", "A label such as Y1 counts that element's sites, in the structure's order.", "r²SCAN puts grey tin, the reference for Sn, about 0.1 eV per atom too far below white tin, the metal (against the real difference in Mehl et al., arXiv:2010.07168). So a metal's formation energy can be about 0.1 eV too high for each Sn atom, as our fit to measured intermetallics also finds, with a wide scatter. That changes its energy above the hull only where elemental Sn is a competing phase."], "caution": "Some of these results are doubtful; see the notes after them.", "structure": {"origin_choice": 2, "cell": {"a": 4.335, "b": 4.423, "c": 19.383}, "sites": [["Y", "2a", 0.25, 0.25, 0.1276], ["Y", "2b", 0.25, 0.75, 0.6977], ["Sn", "2a", 0.25, 0.25, 0.4261], ["Sn", "2a", 0.25, 0.25, 0.5753], ["Sn", "2a", 0.25, 0.25, 0.8408], ["Sn", "2b", 0.25, 0.75, 0.0019], ["Sn", "2b", 0.25, 0.75, 0.2629]], "relaxed_in": "r²SCAN", "before_relaxation": {"source": "a calculated one from the Materials Cloud three-dimensional crystals database, as copied in the data set Massive Atomic Diversity", "space_group": "Pmmn", "origin_choice": 2, "cell": {"a": 4.311, "b": 4.376, "c": 18.914}, "sites": [["Y", "2a", 0.25, 0.25, 0.1288], ["Y", "2b", 0.25, 0.75, 0.6999], ["Sn", "2a", 0.25, 0.25, 0.4243], ["Sn", "2a", 0.25, 0.25, 0.5769], ["Sn", "2a", 0.25, 0.25, 0.8432], ["Sn", "2b", 0.25, 0.75, 0.0008], ["Sn", "2b", 0.25, 0.75, 0.2646]]}}, "values": {"formation_energy_eV_per_atom": -0.549, "energy_above_hull_meV_per_atom": 0, "cohesive_energy_eV_per_atom": 4.06, "band_gap_eV": 0.0, "states_at_fermi_level_per_eV_per_atom": 0.37, "unenhanced_sommerfeld_coefficient_mJ_per_K2_per_mol_of_atoms": 0.88, "density_g_per_cm3": 6.89, "volume_Å3_per_atom": 26.55, "magnetic_order": "none", "formation_energy_with_spin_orbit_eV_per_atom": -0.549, "band_gap_with_spin_orbit_eV": 0.0, "states_at_fermi_level_with_spin_orbit_per_eV_per_atom": 0.38, "dimensions_of_bonding": 3, "is_polar": false, "nearest_neighbours_Å": {"Sn–Sn": 2.89, "Y–Sn": 3.16}, "neighbours": {"Y1 and Y2": "10 Sn at 3.16 to 3.55 Å", "Sn1 and Sn2": "5 Sn at 2.89 to 3.10 Å and 2 Y at 3.23 to 3.24 Å", "Sn3": "2 Sn at 2.96 Å and 6 Y (4 at 3.16 and 2 at 3.55 Å)", "Sn4": "4 Sn at 3.10 Å and 4 Y (2 at 3.29 and 2 at 3.32 Å)", "Sn5": "2 Sn at 2.96 Å and 6 Y (4 at 3.19 and 2 at 3.43 Å)"}, "lowest_mixture_of_other_formulas": [{"formula": "YSn2", "space_group": "Cmcm", "share_of_atoms": 0.857, "formation_energy_eV_per_atom": -0.639, "structure_is_from": "the Materials Project"}, {"formula": "Sn", "share_of_atoms": 0.143}], "energy_above_that_mixture_meV_per_atom": -1}, "notes_on_the_results": {"notes": ["The formation energy is relative to hcp Y (ferromagnetic in r²SCAN, unlike the real metal; the moments lower it by about 40 meV per atom) and grey Sn.", "Learned potentials relaxed some other structures of this formula and put them higher, and DFT didn't calculate them, so one may still be lower. The nearest is in space group Cmmm, and is estimated to lie about 50 meV per atom higher.", "The relaxed crystal is itself among the listed phases, one built by analogy with a form of Dy₂Sn₅.", "No lower state came from starting with parallel or opposed spins."]}, "run_times": {"relaxation_and_ground_state": ["r²SCAN single point, 8 runs (14 atoms): from 13 s (80 k-points, light settings) to 2.5 min (80 k-points, spin-polarised, light settings) on 4 vCPUs (AMD EPYC), summing to 9.8 min.", "r²SCAN single point, 4 runs: from 12 s (14 atoms, 252 k-points) to 1.9 min (28 atoms, 48 k-points, spin-polarised, light settings) on 16 vCPUs (AMD EPYC), summing to 3.7 min.", "r²SCAN relaxation, 2 runs (14 atoms, 4 steps): 39 s (100 k-points) and 44 s (252 k-points) on 16 vCPUs (AMD EPYC).", "r²SCAN single point with band energies (14 atoms, 128 k-points, bands at 156 k-points): 28 s on 16 vCPUs (AMD EPYC).", "r²SCAN single point with density of states (14 atoms, 50 k-points, 400-point k-mesh for the density of states): 17 s on 16 vCPUs (AMD EPYC).", "r²SCAN+SOC single point with density of states (14 atoms, 50 k-points, 400-point k-mesh for the density of states): 3.4 min on 16 vCPUs (AMD EPYC).", "Together these used 3.1 vCPU-hours."]}}